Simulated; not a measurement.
{"formula": "Sc4Zr3O12", "space_group": "P-1", "property": "electric field gradients and quadrupole couplings", "method": {"name": "r²SCAN", "program": "dft", "known_error": "In our tests on 74 crystals, 83 quadrupole couplings of various elements lay typically 10% from the measured ones, and within 25% four times in five, though small ones can be far off."}, "notes": ["The gradients are for atoms at rest. Vzz is the tensor's principal value of largest size. A coupling is the size of eQVzz/h, for the isotope's tabulated quadrupole moment Q (Stone, IAEA, INDC(NDS)-0833, 2021). A site's number counts its element's sites in the structure's order.", "The remaining notes are on the crystal's structure and ground state.", "The gap in r²SCAN is typically 20 to 30% too narrow, by our tests."], "caution": "Some of these results are doubtful; see the notes after them.", "values": {"sites": {"Sc1": {"Vzz_1e21_V_per_m2": 3.62, "asymmetry": 0.43, "Vzz_axis": "at 69° to its shortest bond (to O)", "isotope": "45Sc", "quadrupole_coupling_size_MHz": 19.3, "highest_NQR_line_MHz": 4.05}, "Sc2": {"Vzz_1e21_V_per_m2": 3.74, "asymmetry": 0.67, "Vzz_axis": "at 82° to its shortest bond (to O)", "isotope": "45Sc", "quadrupole_coupling_size_MHz": 19.9, "highest_NQR_line_MHz": 4.06}, "Sc3": {"Vzz_1e21_V_per_m2": 3.48, "asymmetry": 0.51, "Vzz_axis": "at 78° to its shortest bond (to O)", "isotope": "45Sc", "quadrupole_coupling_size_MHz": 18.5, "highest_NQR_line_MHz": 3.86}, "Sc4": {"Vzz_1e21_V_per_m2": 3.46, "asymmetry": 0.78, "Vzz_axis": "at 85° to its shortest bond (to O)", "isotope": "45Sc", "quadrupole_coupling_size_MHz": 18.4, "highest_NQR_line_MHz": 3.69}, "Zr1": {"Vzz_1e21_V_per_m2": 9.56, "asymmetry": 0.25, "isotope": "91Zr", "quadrupole_coupling_size_MHz": 40.7, "highest_NQR_line_MHz": 12.1}, "Zr2": {"Vzz_1e21_V_per_m2": 9.7, "asymmetry": 0.19, "isotope": "91Zr", "quadrupole_coupling_size_MHz": 41.3, "highest_NQR_line_MHz": 12.3}, "Zr3": {"Vzz_1e21_V_per_m2": 12.3, "asymmetry": 0.1, "isotope": "91Zr", "quadrupole_coupling_size_MHz": 52.3, "highest_NQR_line_MHz": 15.7}, "O1": {"Vzz_1e21_V_per_m2": 2.07, "asymmetry": 0.56, "isotope": "17O", "quadrupole_coupling_size_MHz": 1.28, "highest_NQR_line_MHz": 0.365}, "O2": {"Vzz_1e21_V_per_m2": 1.95, "asymmetry": 0.37, "isotope": "17O", "quadrupole_coupling_size_MHz": 1.21, "highest_NQR_line_MHz": 0.353}, "O3": {"Vzz_1e21_V_per_m2": 1.76, "asymmetry": 0.86, "isotope": "17O", "quadrupole_coupling_size_MHz": 1.09, "highest_NQR_line_MHz": 0.295}, "O4": {"Vzz_1e21_V_per_m2": 1.59, "asymmetry": 0.82, "isotope": "17O", "quadrupole_coupling_size_MHz": 0.984, "highest_NQR_line_MHz": 0.268}, "O5": {"Vzz_1e21_V_per_m2": -1.38, "asymmetry": 0.99, "isotope": "17O", "quadrupole_coupling_size_MHz": 0.852, "highest_NQR_line_MHz": 0.226}, "O6": {"Vzz_1e21_V_per_m2": 1.46, "asymmetry": 0.94, "isotope": "17O", "quadrupole_coupling_size_MHz": 0.906, "highest_NQR_line_MHz": 0.242}, "O7": {"Vzz_1e21_V_per_m2": 1.98, "asymmetry": 0.52, "isotope": "17O", "quadrupole_coupling_size_MHz": 1.22, "highest_NQR_line_MHz": 0.35}, "O8": {"Vzz_1e21_V_per_m2": 2.22, "asymmetry": 0.46, "isotope": "17O", "quadrupole_coupling_size_MHz": 1.38, "highest_NQR_line_MHz": 0.397}, "O9": {"Vzz_1e21_V_per_m2": -1.7, "asymmetry": 1.0, "isotope": "17O", "quadrupole_coupling_size_MHz": 1.05, "highest_NQR_line_MHz": 0.279}, "O10": {"Vzz_1e21_V_per_m2": -1.87, "asymmetry": 0.78, "isotope": "17O", "quadrupole_coupling_size_MHz": 1.16, "highest_NQR_line_MHz": 0.318}, "O11": {"Vzz_1e21_V_per_m2": -1.87, "asymmetry": 0.81, "isotope": "17O", "quadrupole_coupling_size_MHz": 1.16, "highest_NQR_line_MHz": 0.315}, "O12": {"Vzz_1e21_V_per_m2": 1.36, "asymmetry": 0.79, "isotope": "17O", "quadrupole_coupling_size_MHz": 0.839, "highest_NQR_line_MHz": 0.23}}}, "structure": {"cell": {"a": 6.165, "b": 6.194, "c": 12.251, "alpha": 99.39, "beta": 99.42, "gamma": 99.76}, "sites": [["Sc", "2i", 0.1051, 0.3227, 0.3192], ["Sc", "2i", 0.1071, 0.316, 0.821], ["Sc", "2i", 0.1778, 0.8586, 0.9456], ["Sc", "2i", 0.3626, 0.3954, 0.5938], ["Zr", "2i", 0.1855, 0.8587, 0.4435], ["Zr", "2i", 0.3605, 0.3882, 0.0946], ["Zr", "2i", 0.4937, 0.9958, 0.7513], ["O", "2i", 0.0744, 0.1766, 0.4599], ["O", "2i", 0.0807, 0.4291, 0.1596], ["O", "2i", 0.078, 0.4167, 0.659], ["O", "2i", 0.0834, 0.1807, 0.9618], ["O", "2i", 0.176, 0.8991, 0.7785], ["O", "2i", 0.1806, 0.9059, 0.2806], ["O", "2i", 0.3216, 0.5825, 0.4637], ["O", "2i", 0.3227, 0.5817, 0.9637], ["O", "2i", 0.4047, 0.0599, 0.0881], ["O", "2i", 0.4131, 0.0604, 0.5883], ["O", "2i", 0.4364, 0.326, 0.2886], ["O", "2i", 0.4405, 0.317, 0.7994]], "relaxed_in": "r²SCAN", "starting_structure": "a calculated one from the Materials Project"}, "ground_state": {"method": "r²SCAN", "program": "dft", "energy_above_hull_meV_per_atom": 20, "magnetic_order": "none"}, "notes_on_the_results": {"notes": ["Where the asymmetry is near 1, Vzz's sign and axis say little."]}, "run_times": {"this_property": ["r²SCAN single point with electric field gradients (38 atoms, 100 k-points): 23 s on 16 vCPUs (AMD EPYC)."]}}